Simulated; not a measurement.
{"formula": "Fe3B2", "space_group": "P4/mbm", "property": "band gap", "method": {"name": "HSE06, without phonons or spin–orbit coupling", "program": "dft", "known_error": "In our tests HSE06 closed several narrow gaps, of up to 0.3 eV, and an optical one of 0.75 eV. A zero can also be false where the real crystal has a lower symmetry."}, "notes": ["The remaining notes are on the crystal's structure and ground state.", "r²SCAN can give a metal moments that are too large, or that the real one lacks, and can choose the wrong order."], "values": {"band_gap_eV": 0.0}, "structure": {"cell": {"a": 5.525, "c": 2.896}, "sites": [["Fe", "2a", 0, 0, 0], ["Fe", "4h", 0.1757, 0.6757, 0.5], ["B", "4g", 0.3848, 0.8848, 0]], "relaxed_in": "r²SCAN", "starting_structure": "a calculated one from the Open Quantum Materials Database"}, "ground_state": {"method": "r²SCAN", "program": "dft", "energy_above_hull_meV_per_atom": 0, "band_gap_eV": 0.0, "magnetic_order": "ferromagnetic"}, "notes_on_the_results": {"notes": ["Neither spin has a gap at the Fermi level in HSE06."]}, "run_times": {"this_property": ["HSE06 single point with band energies (10 atoms, 225 k-points, bands at 13 k-points, spin-polarised): 4.6 min on 16 vCPUs (AMD EPYC).", "HSE06 single point (10 atoms, 225 k-points, spin-polarised): 44 s on 16 vCPUs (AMD EPYC).", "Together these used 86 vCPU-minutes."]}}